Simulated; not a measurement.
{"material": "GaN with Sc on 25% of the cation sites, as a (0001) film at +1% biaxial strain", "series": ["GaN with n Sc on cation sites, in a cell of 48 formula units, as a film at +1% strain: the number n changes", "GaN with 12 Sc on cation sites, in a cell of 48 formula units, as a film: the strain changes"], "method": "Plane-wave PAW DFT in our DFT code, with static nuclei, in a neutral periodic cell of 48 formula units, Ga36Sc12N48. Structures were searched with the learned potential PET-MAD, which also proposed the steps, and relaxed on r²SCAN+rVV10's forces at the k-point (¼, ¼, ¼). Values in r²SCAN, PBEsol and LDA are each relaxed again in that functional, on its own lattice, and HSE06's are single points on the r²SCAN+rVV10 structures. Energies, gaps and charges are taken on four k-points that include Γ, after a search for lower electronic states, which also tries spin in the main method, and in the others if the gap is narrow. A gap is between the last filled and the first empty level there, a defect's included. The smooth cutoff is centred at 570 eV, or 510 eV in HSE06. The film is a bulk cell with no surfaces, whose plane is held at this strain from the same composition's stress-free wurtzite phase (positive is tensile). Its height is free. The cations are in one fixed quasi-random arrangement. Coordinations are Hoppe's effective ones, with their weighted bond lengths. The dopants' and vacancies' sites aren't searched again in the reversed state, so it can differ in energy. Uniform reversal is a climbing elastic band on which the columns of atoms along c are held in step. The atoms are otherwise free. A barrier is its top over the starting state. That top wasn't tested for a second unstable direction, so a lower way may lie beside it. The polarisation is half the charge that a reversal moves along c, by Berry phases. Those phases, and the images' and the reversed state's energies, are at (¼, ¼, ¼). The steepest slope is the field along c at which the band's own path would run downhill throughout. Nothing is relaxed in a field, so it only estimates the intrinsic coercive field. Real films switch by nuclei and moving walls, at lower fields. The free path holds no atoms, and its barrier depends on the cell's size. It was searched with PET-MAD, on which its way between the saddles rests. The other methods have only the saddle that is highest in the main one.", "known_errors": ["The checks against measurements give mean differences, for r²SCAN+rVV10 unless another method is named. Our marks were set beforehand. A value's is in brackets, and changes between compositions or stresses have to be within 50% of their size, with 80% going the right way.", "The polarisation, against the remanent one of AlScN, AlBN, AlYN, AlGdN, GaScN and ZnMgO films: 7% off on 15 values (mark 10%); the changes are 37% off; 6 of 6 go the right way. This met our marks.", "The steepest slope of a uniform reversal's energy against its polarisation, in stress-free cells, against alloy films' coercive fields: 4.0 times as large on 9 values (mark 50%). This missed our marks. In clamped AlScN it's 6 times. Films switch by nuclei and moving walls.", "That slope's relative changes, against those of coercive fields: the changes are 39% off; 12 of 14 go the right way. This met our marks.", "Barriers have no measured values. Other dopants weren't checked, nor the effects of vacancies.", "VASP's r²SCAN+rVV10 differs by 1% on 6 barriers (of 228 meV per formula unit on average).", "In undoped crystals, on 24 barriers (of 409 meV per formula unit on average), the differences from the RPA are 3% for r²SCAN+rVV10, 4% for r²SCAN, 8% for PBEsol, 4% for LDA and 2% for HSE06.", "The free path is searched twice, the second time harder, and the lower sound one is kept. ", "Our DFT code warns that the Berry phases' mesh is coarse, but 2×2×4 k-points changed 7 polarisations by 0.2% at most.", "Another quasi-random arrangement of the dopants changed 12 uniform barriers by 4% on average, and 19 meV per formula unit at most."], "starting_state": {"r²SCAN+rVV10": {"a_A": 3.3, "c_A": 5.145, "c_over_a": 1.559, "mean_u": 0.3877, "least_and_most_buckling_of_a_column_A": [0.43, 0.63], "volume_per_cation_site_A3": 24.25, "by_element": {"Ga": {"coordination": 4.0, "bond_A": 1.963, "bader_charge_e": 1.65}, "Sc": {"coordination": 4.0, "bond_A": 2.085, "bader_charge_e": 1.9}, "N": {"coordination": 3.9, "bond_A": 1.987, "bader_charge_e": -1.71}}, "mean_stress_in_the_plane_GPa": 3.2}, "gap_eV": {"r²SCAN+rVV10": 2.67, "HSE06": 3.49}}, "uniform_reversal": {"by the layered hexagonal structure": {"motion": "Each buckled layer flattens, and buckles the other way.", "barrier_meV_per_formula_unit": {"r²SCAN+rVV10": 331.1, "r²SCAN": 334.9, "PBEsol": 310.4, "LDA": 320.5, "HSE06": 340.4}, "polarisation_uC_per_cm2": {"r²SCAN+rVV10": 116.5, "r²SCAN": 116.5, "PBEsol": 116.6, "LDA": 118.5}, "steepest_slope_as_a_field_there_and_back_MV_per_cm": {"r²SCAN+rVV10": [26.6, 26.8], "r²SCAN": [27.0, 27.1], "PBEsol": [24.9, 25.1], "LDA": [26.0, 26.2]}, "reversed_state's_energy_meV_per_formula_unit": {"r²SCAN+rVV10": 2.4, "r²SCAN": 2.3, "PBEsol": 2.0, "LDA": 2.2}, "r²SCAN+rVV10": {"anions'_mean_travel_against_the_cations_A": 1.158, "effective_charge_of_an_anion_over_that_travel_e": -3.05, "images": {"charge_switched_uC_per_cm2": [0.0, 6.5, 17.6, 34.3, 56.8, 84.5, 116.7, 147.2, 173.2, 196.4, 214.3, 226.2, 232.9], "energy_meV_per_formula_unit": [0.0, 11.9, 47.4, 108.8, 198.6, 289.7, 331.1, 293.6, 210.9, 118.5, 52.1, 14.6, 2.4], "largest_force_left_eV_per_A": 0.03}}, "top": {"r²SCAN+rVV10": {"a_A": 3.3, "c_A": 4.801, "c_over_a": 1.455, "mean_u": 0.5004, "least_and_most_buckling_of_a_column_A": [-0.01, 0.0], "volume_per_cation_site_A3": 22.63, "by_element": {"Ga": {"coordination": 3.2, "bond_A": 1.884, "bader_charge_e": 1.69}, "Sc": {"coordination": 4.1, "bond_A": 2.062, "bader_charge_e": 1.88}, "N": {"coordination": 3.3, "bond_A": 1.918, "bader_charge_e": -1.74}}, "mean_stress_in_the_plane_GPa": -15.0}, "gap_eV": {"r²SCAN+rVV10": 2.32, "HSE06": 3.09}}}}, "lowest_free_path_found": {"search": "PET-MAD relaxed 10 paths, towards 1 reversed state. The one that was kept, by its r²SCAN+rVV10 top, began as the route by the layered hexagonal structure, taken by single columns. It has 18 high summits in PET-MAD, of which r²SCAN+rVV10 refined 2.", "barrier_meV_per_formula_unit": {"r²SCAN+rVV10": 91.2, "r²SCAN": 86.8, "PBEsol": 84.7, "LDA": 90.1, "HSE06": 85.5}, "r²SCAN+rVV10": {"barrier_eV_per_cell": 4.38, "barrier_over_the_lowest_uniform_one": 0.28, "columns_at_the_top": {"under a fifth of the way": 15, "on their way": 1, "over four fifths of the way": 8}}, "top": {"r²SCAN+rVV10": {"a_A": 3.3, "c_A": 5.2, "c_over_a": 1.576, "mean_u": 0.4628, "least_and_most_buckling_of_a_column_A": [-0.66, 0.65], "volume_per_cation_site_A3": 24.52, "by_element": {"Ga": {"coordination": 3.9, "bond_A": 1.953, "bader_charge_e": 1.65}, "Sc": {"coordination": 4.0, "bond_A": 2.079, "bader_charge_e": 1.9}, "N": {"coordination": 3.9, "bond_A": 1.978, "bader_charge_e": -1.71}}, "mean_stress_in_the_plane_GPa": 1.2}, "gap_eV": {"r²SCAN+rVV10": 2.46, "HSE06": 3.27}}}, "changes": {"from": "GaN with Sc on 25% of the cation sites, as a (0001) film at 0% biaxial strain", "the barrier to uniform reversal by the layered hexagonal structure, in meV per formula unit": {"r²SCAN+rVV10": -54.0, "r²SCAN": -50.7, "PBEsol": -52.5, "LDA": -56.1, "HSE06": -51.7, "methods_agree_on_the_sign": "yes"}, "the barrier on the lowest free path found, in meV per formula unit": {"r²SCAN+rVV10": -5.9, "r²SCAN": -5.2, "PBEsol": -5.5, "LDA": -6.1, "HSE06": -4.6, "methods_agree_on_the_sign": "yes"}, "the polarisation that reverses by the layered hexagonal structure, in μC/cm²": {"r²SCAN+rVV10": -4.8, "r²SCAN": -4.6, "PBEsol": -4.9, "LDA": -5.1, "methods_agree_on_the_sign": "yes"}}, "r²SCAN+rVV10_structure_at_the_top_by_the_layered_hexagonal_structure": {"cell_A": [[9.899, 0.0, 0.0], [0.0, 11.43, 0.0], [0.0, 0.0, 9.601]], "fractional_positions": {"Ga": "0.9959 0.0078 0.9715; 0.1589 0.2549 0.9610; 0.0013 0.1650 0.2271; 0.1663 0.4121 0.2301; 0.9956 0.9993 0.4718; 0.1596 0.2487 0.4810; 0.9912 0.1689 0.7162; 0.1564 0.4194 0.7117; 0.9993 0.4968 0.9780; 0.0046 0.6702 0.2200; 0.1629 0.9212 0.2171; 0.9947 0.5014 0.4656; 0.1613 0.7514 0.4721; 0.9952 0.6664 0.7239; 0.1599 0.9186 0.7255; 0.3289 0.1704 0.2190; 0.4974 0.4075 0.2255; 0.5061 0.2460 0.4807; 0.3312 0.4968 0.9680; 0.5031 0.7418 0.9722; 0.5002 0.9215 0.2178; 0.5048 0.7513 0.4711; 0.5053 0.9149 0.7255; 0.8374 0.2534 0.9777; 0.6674 0.1616 0.2132; 0.6709 0.9990 0.4722; 0.8303 0.2479 0.4664; 0.6742 0.1639 0.7333; 0.8372 0.4177 0.7202; 0.6699 0.5031 0.9753; 0.8349 0.7475 0.9772; 0.8380 0.9188 0.2224; 0.6705 0.4991 0.4692; 0.8359 0.7510 0.4664; 0.6776 0.6711 0.7191; 0.8368 0.9166 0.7211", "Sc": "0.1587 0.7511 0.9701; 0.3307 0.0002 0.9712; 0.5028 0.2538 0.9709; 0.3335 0.9981 0.4712; 0.3284 0.1696 0.7225; 0.5091 0.4193 0.7204; 0.3330 0.6649 0.2221; 0.3308 0.4937 0.4726; 0.3335 0.6702 0.7193; 0.6732 0.9930 0.9718; 0.8345 0.4139 0.2241; 0.6682 0.6688 0.2254", "N": "0.0001 0.0028 0.2230; 0.1640 0.2480 0.2240; 0.9964 0.1639 0.4727; 0.1510 0.4114 0.4691; 0.9975 0.0047 0.7205; 0.1493 0.2567 0.7186; 0.9976 0.1711 0.9710; 0.1657 0.4185 0.9732; 0.0109 0.5064 0.2222; 0.1630 0.7583 0.2098; 0.0003 0.6655 0.4721; 0.1554 0.9133 0.4707; 0.9965 0.5030 0.7216; 0.1550 0.7547 0.7328; 0.9888 0.6577 0.9720; 0.1544 0.9253 0.9722; 0.3320 0.0046 0.2232; 0.4990 0.2435 0.2143; 0.3330 0.1768 0.4842; 0.5130 0.4095 0.4854; 0.3333 0.9900 0.7204; 0.5120 0.2438 0.7368; 0.3215 0.1748 0.9579; 0.5016 0.4286 0.9603; 0.3344 0.4862 0.2359; 0.4982 0.7611 0.2260; 0.3316 0.6754 0.4718; 0.5114 0.9146 0.4737; 0.3232 0.4948 0.7053; 0.5148 0.7511 0.7176; 0.3384 0.6600 0.9705; 0.4989 0.9031 0.9699; 0.6688 0.9971 0.2138; 0.8333 0.2388 0.2295; 0.6669 0.1621 0.4694; 0.8331 0.4151 0.4628; 0.6714 0.9991 0.7308; 0.8304 0.2540 0.7149; 0.6802 0.1685 0.9772; 0.8334 0.4164 0.9818; 0.6540 0.4928 0.2208; 0.8451 0.7559 0.2295; 0.6695 0.6646 0.4630; 0.8328 0.9164 0.4715; 0.6835 0.5097 0.7241; 0.8372 0.7541 0.7145; 0.6710 0.6672 0.9819; 0.8471 0.9085 0.9724"}}, "run_times": ["one route's r²SCAN+rVV10 relaxations and elastic bands in our DFT code, with starts and steps from PET-MAD (96 atoms): 700 s on 4 vCPUs (AMD EPYC).", "a search for paths with PET-MAD, and its r²SCAN+rVV10 saddles in our DFT code (96 atoms): 2,975 s on 8 vCPUs (AMD EPYC).", "a search for paths with PET-MAD, and its r²SCAN+rVV10 saddles in our DFT code (96 atoms): 3,432 s on 16 vCPUs (AMD EPYC).", "r²SCAN+rVV10 single points in our DFT code, with a search for lower electronic states and Bader charges (96 atoms): 408 s on 8 vCPUs (AMD EPYC).", "the phases, bands and saddle relaxed again in r²SCAN, in our DFT code, with steps from PET-MAD (96 atoms): 542 s on 8 vCPUs (AMD EPYC).", "r²SCAN single points in our DFT code, with a search for lower electronic states (96 atoms): 436 s on 8 vCPUs (Intel Xeon).", "the phases, bands and saddle relaxed again in PBEsol, in our DFT code, with steps from PET-MAD (96 atoms): 916 s on 8 vCPUs (Intel Xeon).", "PBEsol single points in our DFT code, with a search for lower electronic states (96 atoms): 80 s on 8 vCPUs (AMD EPYC).", "the phases, bands and saddle relaxed again in LDA, in our DFT code, with steps from PET-MAD (96 atoms): 417 s on 8 vCPUs (AMD EPYC).", "LDA single points in our DFT code, with a search for lower electronic states (96 atoms): 241 s on 8 vCPUs (Intel Xeon).", "HSE06 single points in our DFT code, with a search for lower electronic states (96 atoms): 2,363 s on 16 vCPUs (Intel Xeon).", "r²SCAN+rVV10 single points in our DFT code, with a search for lower electronic states and Berry phases (96 atoms): 387 s on 8 vCPUs (AMD EPYC).", "r²SCAN single points in our DFT code, with a search for lower electronic states and Berry phases (96 atoms): 549 s on 8 vCPUs (Intel Xeon).", "PBEsol single points in our DFT code, with a search for lower electronic states and Berry phases (96 atoms): 296 s on 8 vCPUs (Intel Xeon).", "LDA single points in our DFT code, with a search for lower electronic states and Berry phases (96 atoms): 181 s on 8 vCPUs (Intel Xeon)."]}